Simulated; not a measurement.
{"formula": "Li3CeBi2", "space_group": "P-3m1", "property": "lattice thermal conductivity", "of": {"temperature_K": 600}, "method": {"name": "the phonons' Boltzmann equation with three-phonon, four-phonon and isotope scattering but none by spins, and wave-like tunnelling between branches, on forces from r²SCAN", "program": "The DFT code, phono3py 4.13 and FourPhonon 1.3, with our own scripts for the force constants", "known_error": "In our test of r²SCAN near 300 K on 7 crystals with such strongly damped phonons, it was typically a factor of 1.4 from the measured value, and mostly too low. None of those was a metal or a magnet, or held hydrogen."}, "notes": ["The conductivity is a mean over directions, for the perfect lattice as it is at 0 K, whether or not that survives to this temperature.", "The strongest bonds set the cubic forces' share, which says little of a loosely held atom.", "The carriers' medians are weighted by the heat that each mode carries, and that of the free path needn't be the product of the other two. These medians follow whichever modes still carry the heat, so more scattering can raise them.", "Branches are counted from the lowest at each wavevector.", "The phonons' mesh has 2,025 wavevectors, and a listed mode's share of the heat is that of all its equivalent wavevectors together. The modes nearest Γ also stand for the longer waves that the mesh misses, so their shares, and those of the lowest frequencies, depend on the mesh. The four-phonon rates are sampled at random, so the lifetime and share of a mode that is scattered mostly that way can be far off.", "Tunnelling between branches is in the conductivity, and is left out of the shares of the heat and of the medians.", "The heat capacity and the diffusivity too are the vibrations' alone.", "Wavevectors q are in the reciprocal axes of the conventional cell.", "The vibrations are calculated without spin–orbit coupling, which can shift them with such heavy atoms.", "The remaining notes are on the crystal's structure and ground state.", "r²SCAN leaves the 4f electron of trivalent Ce at the Fermi level, which can make an insulator a metal. A partly filled 4f shell has several states in r²SCAN, and a calculation can end in one that is up to 0.1 eV per atom above the lowest.", "The ground state's two gaps alone don't show whether spin–orbit coupling has inverted the bands.", "In our tests on intermetallic compounds and pnictides of trivalent Ce, HSE06 narrowed the gap in over a third, and widened it in most others. So the gap in r²SCAN can be too wide as well as too narrow.", "With spin–orbit coupling a gap in r²SCAN is usually too narrow, unless the bands are inverted, so it needn't be nearer the real one than the gap without.", "r²SCAN can choose the wrong magnetic order, or give one to a crystal that really has none."], "caution": "Some of these results are doubtful; see the notes after them.", "values": {"conductivity_W_per_m_K": 1.8, "conductivity_by_axis_W_per_m_K": {"a": 1.9, "b": 1.9, "c": 1.6}, "isotopically_pure_conductivity_W_per_m_K": 1.8, "conductivity_in_100_nm_grains_W_per_m_K": 1.4, "conductivity_by_axis_within_one_100_nm_grain_W_per_m_K": {"a": 1.6, "b": 1.6, "c": 1.1}, "frequency_below_which_heat_is_carried_in_100_nm_grains_cm-1": {"50%": 43, "90%": 74}, "percent_of_heat_by_the_lowest_three_branches_in_100_nm_grains": 83, "lattice_thermal_diffusivity_mm2_per_s": 1.1, "isochoric_heat_capacity_MJ_per_m3_K": 1.68, "heat_carriers": {"median_free_path_nm": 23, "median_speed_km_per_s": 1.8, "median_lifetime_ps": 12, "percent_of_heat_capacity_that_carries_half_the_heat": 1.5}, "frequency_below_which_heat_is_carried_cm-1": {"50%": 39, "90%": 69}, "percent_of_heat_by_frequency_cm-1": {"0 to 20": 14, "20 to 30": 13, "30 to 40": 24, "40 to 50": 20, "50 to 60": 12, "60 to 70": 6, "70 to 80": 4, "80 to 90": 1, "over 90": 4}, "percent_of_heat_by_branch": {"1": 29, "2": 29, "3": 28, "4": 4, "5": 4, "6": 2, "7 to 18": 4}, "modes_that_carry_the_most_heat": [{"branch": 3, "at": "q = (0, 0, 1/9)", "equivalent_wavevectors": 2, "frequency_cm-1": 16, "speed_km_per_s": 3.3, "lifetime_ps": 100, "percent_of_heat": 3.3}, {"branch": 2, "at": "q = (0, 1/15, 1/9)", "equivalent_wavevectors": 6, "frequency_cm-1": 15, "speed_km_per_s": 2.2, "lifetime_ps": 60, "percent_of_heat": 2.2}, {"branch": 3, "at": "q = (1/15, 0, 0)", "equivalent_wavevectors": 6, "frequency_cm-1": 19, "speed_km_per_s": 3.5, "lifetime_ps": 16, "percent_of_heat": 1.8}, {"branch": 3, "at": "q = (1/15, 1/15, 1/9)", "equivalent_wavevectors": 12, "frequency_cm-1": 35, "speed_km_per_s": 3.1, "lifetime_ps": 14, "percent_of_heat": 1.8}, {"branch": 3, "at": "q = (1/15, 0, 1/9)", "equivalent_wavevectors": 6, "frequency_cm-1": 21, "speed_km_per_s": 3.0, "lifetime_ps": 22, "percent_of_heat": 1.4}, {"branch": 1, "at": "q = (1/15, 1/15, 1/9)", "equivalent_wavevectors": 12, "frequency_cm-1": 20, "speed_km_per_s": 2.3, "lifetime_ps": 20, "percent_of_heat": 1.4}, {"branch": 3, "at": "q = (1/15, 1/15, 0)", "equivalent_wavevectors": 6, "frequency_cm-1": 31, "speed_km_per_s": 3.1, "lifetime_ps": 21, "percent_of_heat": 1.3}, {"branch": 3, "at": "q = (1/15, 0, 2/9)", "equivalent_wavevectors": 6, "frequency_cm-1": 35, "speed_km_per_s": 3.0, "lifetime_ps": 24, "percent_of_heat": 1.3}], "heat_capacity_weighted_anharmonic_linewidth_percent_of_frequency": 6.3, "that_linewidth_without_four_phonon_scattering_percent": 2.2, "cubic_forces_at_classical_thermal_displacements_percent_of_harmonic": 30, "four_phonon_percent_of_heat_carrying_phonons_scattering": 34, "tunnelling_percent_of_conductivity": 6}, "structure": {"cell": {"a": 4.716, "c": 7.541}, "sites": [["Li", "1a", 0, 0, 0], ["Li", "2d", "1/3", "2/3", 0.1429], ["Ce", "1b", 0, 0, 0.5], ["Bi", "2d", "1/3", "2/3", 0.754]], "relaxed_in": "r²SCAN", "starting_structure": "a measured one from the Crystallography Open Database"}, "ground_state": {"method": "r²SCAN", "program": "dft", "energy_above_hull_meV_per_atom": 0, "magnetic_order": "antiferromagnetic"}, "notes_on_the_results": {"notes": ["The force constants were fitted to the forces in 62 randomly displaced supercells, without the long-range forces of Born charges, which couldn't be calculated.", "The forces are those of the antiferromagnetic state that was calculated, at 0 K. Its spins then have less symmetry than the crystal, so the fit averages the force constants over their domains, and misses the harmonic forces by 1.8%. Heat that the spins carry is left out, and so is their scattering of phonons. That scattering would lower the lattice's part, above all where the spins are disordered. In our test at 300 K, MnF₂, MnO and MnTe, and NiO and Fe₂O₃ with a U, came out at 0.7 to 1.4 times their measured conductivities, but Cr₂O₃ at 3.4 times.", "The conductivity would be 73% higher without four-phonon scattering, and 1% higher in the relaxation-time approximation. The rise without four-phonon scattering is more than those collisions' share suggests, partly since it rests on modes with little other scattering, which are sampled coarsely.", "Our own correction for the longest sound waves, which phono3py's mesh samples poorly, gives 7% of the conductivity.", "The grains' walls are taken to scatter every phonon. The conductivity in grains includes 0.11 W/(m K) of tunnelling, which was calculated again with the walls' scattering added to the modes' widths. The values by axis within one grain include tunnelling.", "Tunnelling isn't calculated again for the mean values without four-phonon scattering and with one isotope of each element, but is held at 0.11 W/(m K).", "By the fitted force constants, the lowest optical mode at Γ is 64 cm⁻¹, moving the atoms mostly perpendicular to c, with 98% of its kinetic energy on Bi; and the lowest mode of the waves that double the cell, at A, is 34 cm⁻¹, moving the atoms mostly perpendicular to c, with 70% of its kinetic energy on Bi and 29% on Ce. Under 40 cm⁻¹ the fit can be off by tens of cm⁻¹, and can hide a weak instability. A mode can be low because its atoms are heavy, so these shares needn't show which atom is held most loosely.", "At 600 K its phonons are strongly damped. Heat then also shifts their frequencies, which is left out, and can change the value by a third or more.", "The fitted force constants give no imaginary phonon.", "Its harmonic spectrum, by frozen waves, isn't settled, since shifts of the atoms by about 0.003 Å changed the energy or the moments by more than harmonic forces allow. So its stability isn't known, and the same may have spoilt the numbers here."]}, "run_times": {"this_property": ["Drawing of randomly displaced supercells: 1 s on 4 vCPUs (AMD EPYC).", "r²SCAN single point, 66 runs (spin-polarised): from 20 s (36 atoms, 2×2×2 k-mesh) to 1.7 min (60 atoms, 2×2×2 k-mesh) on 16 vCPUs, summing to 51 min.", "PBEsol+U single point, 4 runs (12 atoms, spin-polarised): from 9 s (24 k-points, light settings) to 2.2 min (36 k-points) on 4 vCPUs (AMD EPYC), summing to 3.2 min.", "PBEsol+U single point (12 atoms, 320 k-points, spin-polarised): 29 s on 16 vCPUs (AMD EPYC).", "PBEsol+U search for the lowest filling of the orbitals, 2 runs (12 atoms, 12 k-points, spin-polarised, light settings): 20 s to 2.4 min each on 4 vCPUs (AMD EPYC).", "PBEsol+U relaxation (12 atoms, 144 k-points, spin-polarised, 6 steps): 65 s on 16 vCPUs (AMD EPYC).", "PBEsol+U single point with band energies, 2 runs (12 atoms, 320 k-points, spin-polarised): 45 s (bands at 224 k-points) and 51 s (bands at 26 k-points) on 16 vCPUs (AMD EPYC).", "phono3py and FourPhonon, phonon Boltzmann transport with three-phonon scattering and randomly sampled four-phonon processes, after a fit of force constants to given forces (6 atoms, 2,025 three-phonon q-points): 3.5 min on 16 vCPUs (AMD EPYC).", "Together these used 16 vCPU-hours."]}}